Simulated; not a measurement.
{"formula": "Sr3Cu4As4", "space_group": "P-3m1", "property": "plasma frequency and Fermi velocity", "method": {"name": "r²SCAN", "program": "The DFT code and BoltzTraP2 26.3.1", "known_error": "In our tests on 28 metals, its plasma frequencies missed the measured ones by 13% in the median and were mostly too high, most of all in the magnets Fe and FeSn, at 1.7 and 2.6 times the measured."}, "notes": ["BoltzTraP2 interpolated the bands from 288 irreducible k-points. The sums over the Fermi surface are at 300 K, without spin–orbit coupling. The plasma frequency is Drude's, unscreened. All electrons are taken to have one mean free path λ, which isn't calculated. Correlations that make electrons heavier are left out."], "structure": {"cell": {"a": 4.175, "c": 15.713}, "sites": [["Sr", "1a", 0, 0, 0], ["Sr", "2c", 0, 0, 0.2802], ["Cu", "2d", "1/3", "2/3", 0.141], ["Cu", "2d", "1/3", "2/3", 0.5577], ["As", "2d", "1/3", "2/3", 0.4052], ["As", "2d", "1/3", "2/3", 0.862]], "relaxed_in": "r²SCAN", "starting_structure": "a calculated one from the Open Quantum Materials Database"}, "values": {"plasma_frequency_eV": 2.75, "rms_fermi_velocity_1e5_m_per_s": 3.8, "resistivity_times_mean_free_path_1e-16_ohm_m2": 27.2, "lowest_plasma_frequency_eV": 0.5, "highest_plasma_frequency_eV": 3.35, "resistivity_times_mean_free_path_along_best_axis_1e-16_ohm_m2": 18.4, "resistivity_times_mean_free_path_along_worst_axis_1e-16_ohm_m2": 661}, "ground_state": {"method": "r²SCAN", "program": "dft", "energy_above_hull_meV_per_atom": 46, "magnetic_order": "none"}, "notes_on_the_results": {"notes": ["The plasma frequency is 3.35 eV in the ab plane and 0.50 along c, with a root mean square of 2.75. On their own k-mesh, these sums have 0.43 states per eV and atom at the Fermi level.", "The resistivity times λ is 18.4 × 10⁻¹⁶ Ω m² in the ab plane and 661 along c, with a harmonic mean of 27.2."]}, "run_times": {"this_property": ["r²SCAN single point with band energies (11 atoms, 225 k-points, bands at 42 k-points): 23 s on 4 vCPUs (AMD EPYC).", "r²SCAN single point with band energies, 4 runs (11 atoms, 225 k-points): from 13 s (bands at 101 k-points) to 36 s (bands at 320 k-points) on 16 vCPUs (AMD EPYC), summing to 1.7 min.", "BoltzTraP2, band interpolation and Boltzmann transport, 3 runs (11 atoms, 9 bands): from 4 s (42 irreducible k-points) to 4 s (288 irreducible k-points) on 4 vCPUs (AMD EPYC), summing to 12 s.", "Together these used 30 vCPU-minutes."]}}